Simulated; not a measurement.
{"series": "XPS lines: Impurities in place of O at interface 1, in a stack of amorphous Al₂O₃ between Mo(110) electrodes with 6.2 more O per nm², by the element", "what_changes": "the element. The atom with the hole differs too, as each member says", "about": "These values are gathered from the members' own records, and the series may have further members that aren't given here. A pair of members is compared in the methods that have both. The methods disagree on it if two put it in opposite orders, each by more than any stated margin, and it's otherwise too close to tell if one is within that margin. Signs are counted likewise. A percentage is null where the mean size is within the margin. Agreement between methods doesn't show that they're right.", "quantities": [{"quantity": "the change that the defect makes in an atom's Al 2p binding energy, in eV", "methods_and_checks": ["XPS binding energies by ΔSCF in VASP 6.6.1, with plane waves to 420 eV and PAW potentials, in the meta-GGA r²SCAN, the meta-GGA LAK and the GGA PBEsol, each self-consistent. A binding energy is the total energy with one core electron taken from one atom, less the ground state's, with the atoms held. The valence electrons relax about the hole. The hole is spherical and has no spin, and the other core electrons are frozen, so there are no multiplets, spin–orbit splittings, satellites or widths. The structures were relaxed beforehand in our DFT code's r²SCAN. The runs have the one k-point (¼, ¼, 0), 0.2 eV of Gaussian smearing and no spin. The electron goes to the Fermi level, so the cell stays neutral. The hole's periodic images are removed by this study's own model of a Gaussian charge between grounded plates, with the oxide's calculated optical permittivity. The metal's electrons screen the hole, partly on its own atom, whose gain is counted in the bands within about 1 eV of the Fermi level. Holes are made only in the metal and within about 5.5 Å of it, since in so small a cell a further one and its images can pull the oxide's conduction band down to the Fermi level. The defect has the lowest form that a search found near its site, from starts that were built by rule or proposed by learned potentials. It's named as it was built, and its bonds show what it became. Only a few of the added and near atoms have a hole. Most near ones were picked for a bond to an added atom or for the largest change of their potential in our DFT code, so they aren't typical. The Fermi level sets its charge. Its own images are removed by that model too, with the static permittivity and a charge that is fitted to the far atoms' levels. Each binding energy is calculated as a difference from the same line in a gas, and put on an absolute scale by the measured Al 2p at 79.33 eV in Al(C₅H₇O₂)₃ (as given in Schaaf, Lawrence Berkeley Laboratory preprint LBL-4176, 1975, on an old scale that is probably about 0.2 eV low). A shift uses no measured value. Against measurements, this study's HSE06 values (r²SCAN's at metals) were off on average by 0.32 eV (28.4%) in 55 shifts of atoms at interfaces or defects (with the right sign in 50 of the 51 of 0.3 eV or more), 0.33 eV (12.1%) in 16 shifts between layers (with the right sign in 16 of the 16 of 0.3 eV or more) and 0.42 eV (42% of a typical shift of 1 eV) in 38 lines counted from another element's or from a metal's Fermi level. Our marks are 25% with nine right signs in ten for each of the first two groups, and 0.5 eV for the third. By those, the first misses. Without GeO₂'s values, whose miss led us to change Ge's PAW file, the first group was 0.29 eV (26.6%) off, and the first misses. 49 more measured values have no calculated one. A measured peak's assignment to a bonding is itself often inferred, and some were measured on another shell, as Ga's and Ge's 3d. As a test of the frozen core, HSE06's shifts between gas molecules were set against all-electron ΔSCF in PySCF: Al 2p was, on average over 2 shifts, 0.15 eV (12%) off. Each value is one atom's, in one small model, and atoms of one bonding differ by a few tenths of an eV in a glass. The core is frozen but for the hole."], "members": [{"member": "C in place of O (built at O150), 0.9 Å outside the electrode's outer plane at interface 1: Al113, bonded to the added C, with bonds to three O and one C", "note": "With the defect, C260 lies 1.7 Å from the site of O150, on which it was put; 11 bonds beyond the defect's own atoms have formed or broken, so the changes include a rearrangement of the stack.", "r²SCAN": -1.04, "LAK": -1.03, "PBEsol": -0.97}, {"member": "H in place of O (built at O150), 1.0 Å outside the electrode's outer plane at interface 1: Al113, 2.6 Å from the defect's centre, with bonds to four O", "r²SCAN": -0.16, "LAK": -0.18, "PBEsol": -0.14}, {"member": "N in place of O (built at O150), 1.0 Å outside the electrode's outer plane at interface 1: Al113, bonded to the added N, with bonds to four O and one N", "note": "With the defect, N260 lies 2.2 Å from the site of O150, on which it was put; 4 bonds beyond the defect's own atoms have formed or broken, so the changes include a rearrangement of the stack.", "r²SCAN": -0.39, "LAK": -0.35, "PBEsol": -0.39}], "agreement": {"margin": 0.1, "all methods": {"on_each_member's_sign": {"agree": 3, "disagree": 0}, "on_each_pair's_order": {"agree": 3, "disagree": 0}}, "LAK against r²SCAN": {"on_each_member's_sign": {"agree": 3, "disagree": 0}, "on_each_pair's_order": {"agree": 3, "disagree": 0}, "mean_difference": 0.01, "mean_absolute_difference_as_percent_of_the_mean_size": 4.4, "mean_absolute_difference_in_changes_between_members_as_percent_of_their_mean_size": 6.8}, "PBEsol against r²SCAN": {"on_each_member's_sign": {"agree": 3, "disagree": 0}, "on_each_pair's_order": {"agree": 3, "disagree": 0}, "mean_difference": 0.03, "mean_absolute_difference_as_percent_of_the_mean_size": 5.7, "mean_absolute_difference_in_changes_between_members_as_percent_of_their_mean_size": 8.0}}}, {"quantity": "the change that the defect makes in an atom's Mo 3d binding energy, in eV", "methods_and_checks": ["XPS binding energies by ΔSCF in VASP 6.6.1, with plane waves to 420 eV and PAW potentials, in the meta-GGA r²SCAN, the meta-GGA LAK and the GGA PBEsol, each self-consistent. A binding energy is the total energy with one core electron taken from one atom, less the ground state's, with the atoms held. The valence electrons relax about the hole. The hole is spherical and has no spin, and the other core electrons are frozen, so there are no multiplets, spin–orbit splittings, satellites or widths. The structures were relaxed beforehand in our DFT code's r²SCAN. The runs have the one k-point (¼, ¼, 0), 0.2 eV of Gaussian smearing and no spin. The electron goes to the Fermi level, so the cell stays neutral. The hole's periodic images are removed by this study's own model of a Gaussian charge between grounded plates, with the oxide's calculated optical permittivity. The metal's electrons screen the hole, partly on its own atom, whose gain is counted in the bands within about 1 eV of the Fermi level. Holes are made only in the metal and within about 5.5 Å of it, since in so small a cell a further one and its images can pull the oxide's conduction band down to the Fermi level. The defect has the lowest form that a search found near its site, from starts that were built by rule or proposed by learned potentials. It's named as it was built, and its bonds show what it became. Only a few of the added and near atoms have a hole. Most near ones were picked for a bond to an added atom or for the largest change of their potential in our DFT code, so they aren't typical. The Fermi level sets its charge. Its own images are removed by that model too, with the static permittivity and a charge that is fitted to the far atoms' levels. Each binding energy is calculated as a difference from the same line in a gas, and put on an absolute scale by the measured Mo 3d₅/₂ at 233.9 eV in Mo(C₅H₅)₂H₂ (as given in Wiebelhaus, Inorg. Chem.). A shift uses no measured value. Against measurements, this study's HSE06 values (r²SCAN's at metals) were off on average by 0.32 eV (28.4%) in 55 shifts of atoms at interfaces or defects (with the right sign in 50 of the 51 of 0.3 eV or more), 0.33 eV (12.1%) in 16 shifts between layers (with the right sign in 16 of the 16 of 0.3 eV or more) and 0.42 eV (42% of a typical shift of 1 eV) in 38 lines counted from another element's or from a metal's Fermi level. Our marks are 25% with nine right signs in ten for each of the first two groups, and 0.5 eV for the third. By those, the first misses. Without GeO₂'s values, whose miss led us to change Ge's PAW file, the first group was 0.29 eV (26.6%) off, and the first misses. 49 more measured values have no calculated one. A measured peak's assignment to a bonding is itself often inferred, and some were measured on another shell, as Ga's and Ge's 3d. As a test of the frozen core, HSE06's shifts between gas molecules were set against all-electron ΔSCF in PySCF: Mo 3d was, in one shift, 0.33 eV (7%) too large. Each value is one atom's, in one small model, and atoms of one bonding differ by a few tenths of an eV in a glass. The core is frozen but for the hole."], "members": [{"member": "C in place of O (built at O150), 0.9 Å outside the electrode's outer plane at interface 1: Mo70, bonded to the added C, with bonds to eight Mo, one C and one O", "note": "With the defect, C260 lies 1.7 Å from the site of O150, on which it was put; 11 bonds beyond the defect's own atoms have formed or broken, so the changes include a rearrangement of the stack.", "r²SCAN": -0.39, "LAK": -0.37, "PBEsol": -0.39}, {"member": "H in place of O (built at O150), 1.0 Å outside the electrode's outer plane at interface 1: Mo71, bonded to the added H, with bonds to eight Mo and one H", "r²SCAN": -0.12, "LAK": -0.1, "PBEsol": -0.14}, {"member": "H in place of O (built at O150), 1.0 Å outside the electrode's outer plane at interface 1: Mo75, bonded to the added H, with bonds to six Mo, one H and one O", "r²SCAN": -0.21, "LAK": -0.19, "PBEsol": -0.21}, {"member": "N in place of O (built at O150), 1.0 Å outside the electrode's outer plane at interface 1: Mo75, 4.3 Å from the defect's centre, with bonds to nine Mo and one O", "note": "With the defect, N260 lies 2.2 Å from the site of O150, on which it was put; 4 bonds beyond the defect's own atoms have formed or broken, so the changes include a rearrangement of the stack.", "r²SCAN": -0.32, "LAK": -0.31, "PBEsol": -0.31}], "agreement": {"margin": 0.1, "all methods": {"on_each_member's_sign": {"agree": 3, "disagree": 0, "too_close_to_tell": 1}, "on_each_pair's_order": {"agree": 3, "disagree": 0, "too_close_to_tell": 3}}, "LAK against r²SCAN": {"on_each_member's_sign": {"agree": 3, "disagree": 0, "too_close_to_tell": 1}, "on_each_pair's_order": {"agree": 4, "disagree": 0, "too_close_to_tell": 2}, "mean_difference": 0.0175, "mean_absolute_difference_as_percent_of_the_mean_size": 6.7, "mean_absolute_difference_in_changes_between_members_as_percent_of_their_mean_size": 3.3}, "PBEsol against r²SCAN": {"on_each_member's_sign": {"agree": 4, "disagree": 0}, "on_each_pair's_order": {"agree": 3, "disagree": 0, "too_close_to_tell": 3}, "mean_difference": -0.0025, "mean_absolute_difference_as_percent_of_the_mean_size": 2.9, "mean_absolute_difference_in_changes_between_members_as_percent_of_their_mean_size": 9.8}}}, {"quantity": "the change that the defect makes in an atom's O 1s binding energy, in eV", "methods_and_checks": ["XPS binding energies by ΔSCF in VASP 6.6.1, with plane waves to 420 eV and PAW potentials, in the meta-GGA r²SCAN, the meta-GGA LAK and the GGA PBEsol, each self-consistent. A binding energy is the total energy with one core electron taken from one atom, less the ground state's, with the atoms held. The valence electrons relax about the hole. The hole is spherical and has no spin, and the other core electrons are frozen, so there are no multiplets, spin–orbit splittings, satellites or widths. The structures were relaxed beforehand in our DFT code's r²SCAN. The runs have the one k-point (¼, ¼, 0), 0.2 eV of Gaussian smearing and no spin. The electron goes to the Fermi level, so the cell stays neutral. The hole's periodic images are removed by this study's own model of a Gaussian charge between grounded plates, with the oxide's calculated optical permittivity. The metal's electrons screen the hole, partly on its own atom, whose gain is counted in the bands within about 1 eV of the Fermi level. Holes are made only in the metal and within about 5.5 Å of it, since in so small a cell a further one and its images can pull the oxide's conduction band down to the Fermi level. The defect has the lowest form that a search found near its site, from starts that were built by rule or proposed by learned potentials. It's named as it was built, and its bonds show what it became. Only a few of the added and near atoms have a hole. Most near ones were picked for a bond to an added atom or for the largest change of their potential in our DFT code, so they aren't typical. The Fermi level sets its charge. Its own images are removed by that model too, with the static permittivity and a charge that is fitted to the far atoms' levels. Each binding energy is calculated as a difference from the same line in a gas, and put on an absolute scale by the measured O 1s at 539.9 eV in H₂O (as given in Huang, J. Chem. Theory Comput., 20, 7990, 2024). A shift uses no measured value. Against measurements, this study's HSE06 values (r²SCAN's at metals) were off on average by 0.32 eV (28.4%) in 55 shifts of atoms at interfaces or defects (with the right sign in 50 of the 51 of 0.3 eV or more), 0.33 eV (12.1%) in 16 shifts between layers (with the right sign in 16 of the 16 of 0.3 eV or more) and 0.42 eV (42% of a typical shift of 1 eV) in 38 lines counted from another element's or from a metal's Fermi level. Our marks are 25% with nine right signs in ten for each of the first two groups, and 0.5 eV for the third. By those, the first misses. Without GeO₂'s values, whose miss led us to change Ge's PAW file, the first group was 0.29 eV (26.6%) off, and the first misses. 49 more measured values have no calculated one. A measured peak's assignment to a bonding is itself often inferred, and some were measured on another shell, as Ga's and Ge's 3d. Of the shifts in the first two groups, O's 12 were 0.50 eV (32.1%) off. As a test of the frozen core, HSE06's shifts between gas molecules were set against all-electron ΔSCF in PySCF: O 1s was, on average over 15 shifts, 0.02 eV (1%) off. Each value is one atom's, in one small model, and atoms of one bonding differ by a few tenths of an eV in a glass. The core is frozen but for the hole."], "members": [{"member": "C in place of O (built at O150), 0.9 Å outside the electrode's outer plane at interface 1: O247, 3.2 Å from the defect's centre, with bonds to three Mo and one Al", "note": "With the defect, C260 lies 1.7 Å from the site of O150, on which it was put; 11 bonds beyond the defect's own atoms have formed or broken, so the changes include a rearrangement of the stack.", "r²SCAN": -0.34, "LAK": -0.35, "PBEsol": -0.33}, {"member": "H in place of O (built at O150), 1.0 Å outside the electrode's outer plane at interface 1: O227, 2.8 Å from the defect's centre, with bonds to three Al", "r²SCAN": 0.04, "LAK": 0.03, "PBEsol": 0.02}, {"member": "N in place of O (built at O150), 1.0 Å outside the electrode's outer plane at interface 1: O147, 3.5 Å from the defect's centre, with bonds to four Al", "note": "With the defect, N260 lies 2.2 Å from the site of O150, on which it was put; 4 bonds beyond the defect's own atoms have formed or broken, so the changes include a rearrangement of the stack.", "r²SCAN": -0.26, "LAK": -0.24, "PBEsol": -0.23}], "agreement": {"margin": 0.1, "all methods": {"on_each_member's_sign": {"agree": 2, "disagree": 0, "too_close_to_tell": 1}, "on_each_pair's_order": {"agree": 2, "disagree": 0, "too_close_to_tell": 1}}, "LAK against r²SCAN": {"on_each_member's_sign": {"agree": 2, "disagree": 0, "too_close_to_tell": 1}, "on_each_pair's_order": {"agree": 2, "disagree": 0, "too_close_to_tell": 1}, "mean_difference": 0.0, "mean_absolute_difference_as_percent_of_the_mean_size": 6.2, "mean_absolute_difference_in_changes_between_members_as_percent_of_their_mean_size": 7.9}, "PBEsol against r²SCAN": {"on_each_member's_sign": {"agree": 2, "disagree": 0, "too_close_to_tell": 1}, "on_each_pair's_order": {"agree": 2, "disagree": 0, "too_close_to_tell": 1}, "mean_difference": 0.00667, "mean_absolute_difference_as_percent_of_the_mean_size": 9.4, "mean_absolute_difference_in_changes_between_members_as_percent_of_their_mean_size": 13.2}}}]}